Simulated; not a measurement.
{"formula": "Sr2TiO4", "space_group": "I4/mmm", "property": "pair of antisites", "of": {"defect": "Sr and Ti on each other's sites", "charge": 0}, "method": {"name": "r²SCAN supercell, relaxed in a fixed cell", "program": "dft", "known_error": "It wasn't checked against measurement; in seven tests a larger cell changed it by up to 0.34 eV, and may change it by more where the two atoms aren't neighbours or leave their sites."}, "notes": ["Two nearby atoms of unlike elements, from among Sr and Ti, were exchanged in a supercell of 63 atoms that repeats every 10.4 Å, and all atoms were relaxed in the fixed cell.", "Only the neutral defect was calculated, though in a crystal with a gap a charged one may cost less.", "The remaining notes are on the crystal's structure and ground state.", "The gap in r²SCAN is typically 20 to 30% too narrow, by our tests."], "caution": "The crystal's structure or ground state is in some doubt; see the notes after the results.", "structure": {"cell": {"a": 3.889, "c": 12.586}, "sites": [["Sr", "4e", 0, 0, 0.3547], ["Ti", "2a", 0, 0, 0], ["O", "4c", 0, 0.5, 0], ["O", "4e", 0, 0, 0.1578]], "relaxed_in": "r²SCAN", "starting_structure": "a measured one from the Crystallography Open Database"}, "values": {"energy_to_exchange_two_nearby_atoms_eV": 5.61}, "ground_state": {"method": "r²SCAN", "program": "dft", "energy_above_hull_meV_per_atom": 0, "magnetic_order": "none"}, "notes_on_the_results": {"notes": ["The pair is Sr–Ti (3.30 Å), whose exchange takes 5.61 eV.", "The mean distance to the atoms that were nearest to each site goes from 2.69 to 2.62 Å with Ti on Sr's site and from 1.96 to 2.31 Å with Sr on Ti's site. The distances that shorten by 0.4 Å or more, to under 3.6 Å, are 1 O–Ti from 2.75 to 1.80 Å, 1 O–Ti from 2.48 to 1.81 Å, 2 O–Ti from 2.71 to 1.94 Å, 1 Sr–Ti from 3.89 to 3.30 Å, 1 O–Ti from 4.35 to 3.55 Å, 1 O–O from 3.60 to 2.75 Å and 6 more, which may include new bonds. Besides, 1 Ti and 3 O move by 0.7 to 1.2 Å.", "The crystal's gap in r²SCAN is 2.43 eV, and the swap leaves no level deep in it, and no free electrons or holes.", "A learned potential (PET-OMat) gave DFT its first guess. It also pushed the atoms around this pair to look for other minima, and the lowest that it reached in that way led DFT to the form that counts. Also relaxed: the same pair from its first guess, 0.44 eV higher.", "The remaining notes are on the crystal's structure and ground state.", "Learned potentials relaxed some other structures of this formula and put them higher, and DFT didn't calculate them, so one may still be lower."]}, "run_times": {"this_property": ["The learned potential PET-OMat, relaxations of a supercell with an antisite pair (63 atoms, 1 defect position): 48 s on 16 vCPUs (Intel Xeon).", "r²SCAN relaxation in a fixed cell, 3 runs (63 atoms, 2×2×2 k-mesh): from 1.9 min (8 steps) to 2.3 min (7 steps) on 16 vCPUs (AMD EPYC), summing to 6.1 min.", "r²SCAN single point, 5 runs (63 atoms): from 55 s to 1.8 min (both of those: 2×2×2 k-mesh, spin-polarised) on 16 vCPUs, summing to 6.1 min.", "r²SCAN single point, 2 runs (7 atoms): 3 s (72 k-points) and 4 s (243 k-points) on 4 vCPUs.", "Together these used 3.5 vCPU-hours.", "Its runs, timed or not, include those on the perfect crystal."]}}